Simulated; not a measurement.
{"formula": "Rb2UO2Cl4·2H2O", "space_group": "P-1", "property": "electronic permittivity and Born charges", "method": {"name": "HSE06 perturbation theory, with the ions held, on the structure from r²SCAN", "program": "dft", "known_error": "In our tests of HSE06 on 19 crystals without moments, the electronic permittivity was typically 2% from the measured one, and at worst 35% too low, but no tested crystal was molecular or hydrogen-bonded or had Pa or a heavier actinide."}, "notes": ["The indices and the reflectance, at normal incidence, hold well below the gap and above the vibrations, and the polarisability is by Clausius and Mossotti's relation. A single permittivity is a mean over directions, and the single index and the reflectance follow from the mean electronic permittivity. The principal indices are listed lowest first, and the birefringence is their spread.", "Tensors have x along a and y in the plane of a and b, and a Born tensor is that of the atom at its site's listed position, with a row for each direction of the field. An element's sites are numbered in the structure's order.", "The structure's stability wasn't tested in HSE06.", "The values leave out spin–orbit coupling.", "The remaining notes are on the crystal's structure and ground state.", "Where empty 5f levels set the gap, that in r²SCAN can be far narrower than a hybrid functional's, and we haven't tested it against measurement.", "With spin–orbit coupling a gap in r²SCAN is usually too narrow, so it needn't be nearer the real one than the gap without."], "structure": {"cell": {"a": 6.834, "b": 6.916, "c": 7.444, "alpha": 91.94, "beta": 100.98, "gamma": 118.91}, "sites": [["Rb", "2i", 0.4301, 0.7588, 0.2571], ["U", "1a", 0, 0, 0], ["O", "2i", 0.2497, 0.9836, 0.9882], ["O", "2i", 0.2502, 0.7701, 0.5767], ["H", "2i", 0.1017, 0.7586, 0.5691], ["H", "2i", 0.2536, 0.6684, 0.6615], ["Cl", "2i", 0.1692, 0.3831, 0.8588], ["Cl", "2i", 0.2074, 0.2236, 0.3431]], "relaxed_in": "r²SCAN", "starting_structure": "a measured one from the Crystallography Open Database"}, "values": {"electronic_permittivity": 2.48, "refractive_index": 1.58, "principal_refractive_indices": [1.532, 1.591, 1.604], "birefringence": 0.072, "reflectance_below_the_gap": 0.05, "electronic_polarisability_Å3_per_formula_unit": 23.6, "electronic_permittivity_tensor": [[2.35, 0, 0], [0, 2.55, -0.02], [0, -0.02, 2.55]], "born_charges_e": [{"site": "Rb", "mean": 1.27, "tensor": [[1.32, 0.02, -0.01], [0.03, 1.25, 0.05], [0.01, 0.03, 1.24]]}, {"site": "U", "mean": 4.23, "tensor": [[4.47, -0.06, -0.1], [-0.05, 4.15, 0.05], [-0.02, -0.03, 4.09]]}, {"site": "O1", "mean": -1.21, "tensor": [[-2.35, 0.09, 0.08], [0.11, -0.66, 0.04], [0.08, 0.07, -0.62]]}, {"site": "O2", "mean": -0.95, "tensor": [[-0.98, 0.09, 0.04], [0.14, -0.93, 0.03], [0.06, -0.03, -0.96]]}, {"site": "H1", "mean": 0.47, "tensor": [[0.65, -0.07, -0.07], [-0.12, 0.3, 0], [-0.17, 0.02, 0.46]]}, {"site": "H2", "mean": 0.49, "tensor": [[0.38, -0.06, 0.03], [-0.07, 0.63, -0.19], [0.05, -0.12, 0.47]]}, {"site": "Cl1", "mean": -1.1, "tensor": [[-0.61, -0.02, 0.01], [-0.04, -1.82, 0.46], [0.03, 0.49, -0.87]]}, {"site": "Cl2", "mean": -1.09, "tensor": [[-0.65, -0.02, -0.03], [-0.02, -0.85, -0.42], [-0.05, -0.44, -1.76]]}]}, "ground_state": {"method": "r²SCAN", "program": "dft", "energy_above_hull_meV_per_atom": 0, "magnetic_order": "none"}, "run_times": {"this_property": ["HSE06 single point (15 atoms, 18 k-points): 48 s on 16 vCPUs (Intel Xeon).", "HSE06 DFPT permittivity and Born charges with their ground state (15 atoms, 18 k-points): 8.6 min on 16 vCPUs (Intel Xeon).", "Together these used 2.5 vCPU-hours."]}}